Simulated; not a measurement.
{"formula": "YRuGeSi", "space_group": "P2_1/m", "property": "Mössbauer parameters", "of": {"nucleus": "99Ru"}, "method": {"name": "r²SCAN", "program": "dft", "known_error": "In our tests its isomer shifts missed 11 measured ones by 0.06 mm/s on average, of a range of 1.9."}, "notes": ["The parameters are for atoms at rest. Velocities are for the γ ray of 89.4 keV. The coupling is eQVzz, for the excited level's tabulated quadrupole moment Q of +231 mb (Stone, IAEA, INDC(NDS)-0833, 2021).", "The isomer shift is against Ru metal, from the density at the nucleus by a straight line that is fitted to the measured shifts of 11 sites. Four of those are complex ions, which we calculated in salts of our own choice. We haven't compared this nucleus's calculated couplings with measured ones."], "structure": {"cell": {"a": 4.407, "b": 4.082, "c": 8.277, "beta": 101.05}, "sites": [["Y", "2e", 0.1048, 0.25, 0.2087], ["Ru", "2e", 0.3798, 0.25, 0.609], ["Ge", "2e", 0.4355, 0.25, 0.9045], ["Si", "2e", 0.8347, 0.25, 0.506]], "relaxed_in": "r²SCAN", "starting_structure": "a guess, made by putting other elements into another crystal's structure, and relaxing or resizing it with learned potentials"}, "values": {"sites": {"Ru": {"isomer_shift_mm_per_s": -0.27, "quadrupole_coupling_mm_per_s": -0.26, "Vzz_1e21_V_per_m2": -3.29, "asymmetry": 0.36, "Vzz_axis": "towards a neighbouring Si"}}}, "ground_state": {"method": "r²SCAN", "program": "dft", "energy_above_hull_meV_per_atom": 0, "magnetic_order": "none"}, "notes_on_the_results": {"notes": ["By Löwdin's projections, Ru's d orbitals hold 7.58 electrons, and dxy + dx²−y² − (dxz + dyz)/2 − dz² is +0.01, with z along the axis of Vzz. These counts move charge from anions to cations, so they compare only between sites with like neighbours, and to about 0.03 electron. A positive imbalance makes Vzz more positive, but uneven p orbitals, which aren't counted, often outweigh it."]}, "run_times": {"this_property": ["r²SCAN single point with electric field gradients, 2 runs (8 atoms): 20 s (1,320 k-points) and 26 s (2,660 k-points) on 16 vCPUs (AMD EPYC).", "r²SCAN single point (8 atoms, 600 k-points): 10 s on 16 vCPUs (AMD EPYC).", "Together these used 15 vCPU-minutes."]}}